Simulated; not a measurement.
{"formula": "CrMnP", "space_group": "Pnma", "property": "electric field gradients and quadrupole couplings", "method": {"name": "r²SCAN", "program": "dft", "known_error": "In our tests on 74 crystals, none a known magnet or with a U, 83 quadrupole couplings lay typically 10% from the measured ones, but small ones can be far off, and in four salts with nearly degenerate d orbitals Fe's Mössbauer splittings were mostly 1.6 to 3 times too large."}, "notes": ["The gradients are for atoms at rest. Vzz is the tensor's principal value of largest size. A coupling is the size of eQVzz/h, for the isotope's tabulated quadrupole moment Q (Stone, IAEA, INDC(NDS)-0833, 2021).", "The remaining notes are on the crystal's structure and ground state.", "r²SCAN can give a metal moments that are too large, or that the real one lacks, and can choose the wrong order.", "r²SCAN's large moments on Cr made several metals' volumes over 5% too large in our tests."], "caution": "Some of these results are doubtful; see the notes after them.", "values": {"sites": {"Cr": {"Vzz_1e21_V_per_m2": 2.28, "asymmetry": 0.93, "isotope": "53Cr", "quadrupole_coupling_size_MHz": 8.27, "highest_NQR_line_MHz": 4.69}, "Mn": {"Vzz_1e21_V_per_m2": -2.73, "asymmetry": 0.26, "isotope": "55Mn", "quadrupole_coupling_size_MHz": 21.8, "highest_NQR_line_MHz": 6.44}, "P": {"Vzz_1e21_V_per_m2": 2.86, "asymmetry": 0.56}}}, "structure": {"cell": {"a": 6.071, "b": 3.432, "c": 6.886}, "sites": [["Cr", "4c", 0.0353, 0.25, 0.1664], ["Mn", "4c", 0.1389, 0.25, 0.5565], ["P", "4c", 0.2601, 0.25, 0.8617]], "relaxed_in": "r²SCAN", "starting_structure": "a calculated one from the Open Quantum Materials Database"}, "ground_state": {"method": "r²SCAN", "program": "dft", "energy_above_hull_meV_per_atom": 0, "magnetic_order": "antiferromagnetic"}, "notes_on_the_results": {"notes": ["By Löwdin's projections, Mn's d orbitals hold 6.04 electrons, and dxy + dx²−y² − (dxz + dyz)/2 − dz² is −0.07, with z along the axis of Vzz. These counts move charge from anions to cations, so they compare only between sites with like neighbours, and to about 0.03 electron. A positive imbalance makes Vzz more positive, but uneven p orbitals, which aren't counted, often outweigh it.", "At Cr and P, a coarser mesh of k-points may change the gradient by up to a quarter, or by 0.04 × 10²¹ V/m² where it is small.", "The gradients are those of the magnetic state, whose order, uneven filling of the orbitals or slight distortion can give a site a gradient or an asymmetry that the structure's symmetry forbids. Where it makes a site's atoms differ, the largest is given. Vzz runs from −2.73 to −1.25 at Mn, from −1.45 to +2.28 at Cr and from +2.49 to +2.86 at P. An NQR line leaves out the hyperfine field of that order, which would split it.", "Where the asymmetry is near 1, Vzz's sign and axis say little.", "The remaining notes are on the crystal's structure and ground state.", "A non-collinear magnetic order, of which none was calculated, is likely to be lower.", "In its magnetic order, a distortion shifts atoms by up to 0.04 Å, which is averaged out in the structure that is given."]}, "run_times": {"this_property": ["r²SCAN single point with electric field gradients, 2 runs (24 atoms, spin-polarised): 1.7 min (300 k-points) and 3.5 min (672 k-points) on 16 vCPUs (AMD EPYC).", "r²SCAN single point (24 atoms, 300 k-points, spin-polarised): 2.2 min on 16 vCPUs (AMD EPYC).", "Together these used 2.0 vCPU-hours."]}}